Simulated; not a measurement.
{"formula": "CaZnP", "space_group": "C2/m", "property": "band gap's change with temperature", "method": {"name": "the non-adiabatic theory of Allen, Heine and Cardona, with r²SCAN's electrons and harmonic phonons from displaced atoms in a supercell, and a learned potential's thermal expansion", "program": "VASP 6.6.1, with our DFT code for the Born charges, the electronic permittivity and the expansion's effect on the gap; UPET 0.3.1 for the learned potentials; phonopy 4.13.0 to test the phonons; and our own scripts for the force constants, the longest polar waves, Fröhlich's estimate and the expansion", "known_error": "In our tests on tetrahedral group IV, III–V and II–VI semiconductors, 12 slopes near 300 K were typically 12% off measurement, mostly too gentle, and 15 zero-point shifts 40% off (most against the values in Miglio et al., arXiv:2011.12765), mostly too large in size, but other crystals may err far more: in LiH the method missed nearly all of the gap's measured fall from 0 to 300 K."}, "notes": ["Each shift, and each change of the cell, is from the static crystal, whose atoms are at rest. A band edge's shift is positive upward in energy. The edges' wave vectors are the ground state's, and a real or warm crystal may order its valleys otherwise. Excitons, spin–orbit coupling and the phonons' anharmonicity are left out.", "The thermal expansion is by the quasi-harmonic approximation to first order, in the learned potential PET-OMAD, on a structure that the potential relaxed and DFT didn't. Its strains are put on the cell that is given, and DFT gives their effect on the gap.", "Such potentials' expansions are typically 10 to 20% off measurement, and sometimes far more, and they often err on which axis expands more.", "The phonons were calculated in one supercell, of 108 atoms and with one wave vector for its electrons, and interpolated to a mesh of 20×20×12, with a correction for longer polar waves.", "Fröhlich's binding, αħω, is what the field of the polar phonons alone would give a carrier at its band edge, and is only for comparison. Its mass is the square of the mean of √m over directions and over the edge's bands, a polar phonon's energy from the edge.", "A band edge's k is in the reciprocal vectors of the cell that is given.", "The gap at 300 K is the ground state's gap plus the shift, so it has that gap's error."], "caution": "Some of these results are doubtful; see the notes after them.", "values": {"slope_at_300_K_meV_per_K": -0.45, "zero_point_shift_meV": -96, "shift_at_300_K_meV": -186, "change_from_0_to_300_K_meV": -90, "band_gap_at_300_K_in_r²SCAN_eV": 0.78, "by_vibrations_at_a_fixed_lattice": {"slope_at_300_K_meV_per_K": -0.38, "zero_point_shift_meV": -86, "shift_at_300_K_meV": -159}, "by_thermal_expansion": {"slope_at_300_K_meV_per_K": -0.08, "zero_point_shift_meV": -11, "shift_at_300_K_meV": -27}, "valence_edge_at_a_fixed_lattice": {"at": "the zone-boundary point k = (1, 0, 0)", "slope_at_300_K_meV_per_K": 0.06, "zero_point_shift_meV": 31, "shift_at_300_K_meV": 39}, "conduction_edge_at_a_fixed_lattice": {"at": "the zone-boundary point k = (0, 0, 0.5)", "slope_at_300_K_meV_per_K": -0.32, "zero_point_shift_meV": -55, "shift_at_300_K_meV": -120}, "frohlich_coupling": {"hole": 0.88, "electron": 0.67}, "frohlich_binding_meV": {"hole": 33, "electron": 25}, "frohlich_mass_m_e": {"hole": 1.1, "electron": 0.58}, "mean_electronic_permittivity": 9.9, "mean_static_permittivity": 17.5, "mean_polar_phonon_meV": 37, "mean_phonon_meV": 23, "rms_displacement_along_one_axis_pm": {"P": {"0 K": 5.1, "300 K": 9.0}, "Ca": {"0 K": 5.2, "300 K": 9.7}, "Zn": {"0 K": 4.7, "300 K": 9.8}}, "volume_change_in_a_learned_potential_percent": {"0 K": 0.66, "300 K": 1.57}, "axes_change_at_300_K_in_a_learned_potential_percent": {"a": 0.53, "b": 0.7, "c": 0.35}}, "structure": {"cell": {"a": 9.803, "b": 4.07, "c": 6.455, "beta": 100.68}, "sites": [["Ca", "4i", 0.1206, 0, 0.293], ["Zn", "4i", 0.3845, 0, 0.0663], ["P", "4i", 0.1757, 0, 0.7516]], "relaxed_in": "r²SCAN", "starting_structure": "a calculated one from the Open Quantum Materials Database"}, "ground_state": {"method": "r²SCAN", "program": "our DFT code", "energy_above_hull_meV_per_atom": 75, "band_gap_eV": 0.96, "magnetic_order": "none"}, "notes_on_the_results": {"notes": ["A second learned potential, PET-MAD, gives its own expansion, likewise of a structure that it relaxed, which moves the gap by −7 meV at 0 K and −15 meV at 300 K, with a slope of −0.049 meV/K.", "Halving that mesh moves the shifts at 0 and 300 K by 7 and 3 meV, and the slope by 0.03 meV/K.", "Another valley lies close to the conduction edge, and may shift differently.", "In a first supercell, of 48 atoms, a phonon branch came out imaginary or nearly so between the calculated wave vectors, so the run was repeated in one of 108 atoms, whose result this is.", "In the first supercell the gap's shifts at a fixed lattice, at 0 and 300 K, were −85 and −165 meV, with a slope of −0.399 meV/K, and may be far off.", "In VASP's runs for the vibrations, the gap between the wave vectors of the ground state's edges is 0.96 eV before any shift.", "The remaining notes are on the crystal's structure and ground state.", "At its size, the gap in r²SCAN is typically 20 to 40% too narrow, by our tests, and can be under half the real one."]}, "run_times": {"this_property": ["Our DFT code, r²SCAN single point, 8 runs (6 atoms): from 11 s (192 k-points) to 15 s (300 k-points) on 4 vCPUs (Intel Xeon), summing to 1.9 min.", "Our DFT code, r²SCAN DFPT permittivity and Born charges with their ground state (6 atoms, 192 k-points, further k-points of its own for the field's response): 34 s on 16 vCPUs (AMD EPYC).", "The learned potential PET-OMAD, relaxation, and quasi-harmonic phonons in supercells (6-atom unit cell): 1.8 min on 4 vCPUs (AMD EPYC).", "Our DFT code, r²SCAN single point with band energies, 10 runs (6 atoms): from 6 s (72 k-points, bands at 6 k-points) to 17 s (192 k-points, bands at 79 k-points) on 4 vCPUs (Intel Xeon), summing to 2.2 min.", "The learned potential PET-MAD, relaxation, and quasi-harmonic phonons in supercells (6-atom unit cell): 1.7 min on 4 vCPUs (AMD EPYC)."]}}